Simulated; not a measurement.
{"formula": "Sc6CP2Se3", "space_group": "C2/m", "property": "orbital make-up of the electronic states", "method": {"name": "r²SCAN, with Löwdin's projections of the states", "program": "our DFT code", "known_error": "In our tests on 61 crystals, our DFT code and VASP agreed within 0.05 eV on a centre and 1 point on a share nine times in ten, but another choice of orbitals often changes a share by 10 to 60% of itself, and typically moves a centre by 0.1 eV, or by 0.3 for an early metal's d and 0.7 for a metal's p."}, "notes": ["Our DFT code projects the states on free atoms' orbitals, made orthogonal by Löwdin's method, and our own script averages over energy, so counts and shares are approximate.", "A shell's centre is the mean energy of the middle 80% of its filled states, over all its element's atoms, and its marks are the means around their 10% and 90% points. Its count includes its share of the bonds, so a formally empty shell has one too.", "Energies are from the Fermi level, and states are counted down to −17 eV. A shell may have gaps between its marks, so its centre is a mean and needn't be a level. Weight in a distant band can pull a mark far out, and the centre too.", "Densities of states are of both spins, and are converged to about 5%, except beside narrow peaks and in dips. Those at the Fermi level are averaged over about 0.1 eV, so beside a steep edge they take in its tail.", "The rest of the states lies in shells that aren't named, such as most elements' outer s, or in no orbital, as between the atoms. Most metals' empty p shells aren't projected on, so their neighbours' counts and shares take in part of that weight.", "The d shell of Sc is wide enough to take in part of the neighbours' states, so its weight in the filled states and at the Fermi level can be too high.", "These states are calculated without spin–orbit coupling, which would split Se 4p."], "structure": {"cell": {"a": 16.459, "b": 3.688, "c": 7.584, "beta": 104.47}, "sites": [["Sc", "4i", 0.1446, 0, 0.0816], ["Sc", "4i", 0.1686, 0, 0.5711], ["Sc", "4i", 0.498, 0, 0.7913], ["C", "2a", 0, 0, 0], ["P", "4i", 0.3343, 0, 0.6694], ["Se", "2c", 0, 0, 0.5], ["Se", "4i", 0.3308, 0, 0.1641]], "relaxed_in": "r²SCAN", "starting_structure": "a calculated one from the Alexandria database"}, "values": {"filled_shells": {"Sc 3d": {"electrons_per_atom": 1.8, "centre_eV": -3.28, "lower_mark_eV": null, "upper_mark_eV": -0.6}, "C 2p": {"electrons_per_atom": 3.5, "centre_eV": -2.48, "lower_mark_eV": -3.8, "upper_mark_eV": -2.0}, "P 3p": {"electrons_per_atom": 4.1, "centre_eV": -3.44, "lower_mark_eV": -5.3, "upper_mark_eV": -2.3}, "Se 4p": {"electrons_per_atom": 4.8, "centre_eV": -4.42, "lower_mark_eV": -5.8, "upper_mark_eV": -2.7}}, "states_at_the_fermi_level_per_eV_per_atom": 0.36, "mean_states_per_eV_per_atom_in_ranges_from_the_fermi_level": {"−1.5 to 0 eV": 0.12, "−0.3 to 0 eV": 0.28, "0 to 0.3 eV": 0.37, "0 to 1.5 eV": 0.55}, "shares_at_the_fermi_level_percent": {"Sc 3d": 86, "Se 4p": 5, "P 3p": 3, "C 2p": 1, "the rest": 5}, "states_at_the_fermi_level_per_eV_per_atom_of_its_element": {"Sc 3d": 0.62, "C 2p": 0.051, "P 3p": 0.064, "Se 4p": 0.068}}, "ground_state": {"method": "r²SCAN", "program": "our DFT code", "energy_above_hull_meV_per_atom": 19, "magnetic_order": "none"}, "notes_on_the_results": {"notes": ["Part of Sc 3d lies far down, among the s bands, which pull its lower mark down to −8.4 eV, so that isn't given as a value.", "Within 1.5 eV of the Fermi level the density of states, per eV and atom and averaged over about 0.1 eV, is highest (0.92) at the upper end of that range. Within 1.5 eV of the Fermi level it is lowest (0.012) at −1.15 eV."]}, "run_times": {"this_property": ["Our DFT code, r²SCAN single point with density of states (12 atoms, 500 k-points, 2,916-point k-mesh for the density of states): 74 s on 16 vCPUs (AMD EPYC)."]}}